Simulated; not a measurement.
{"formula": "CrFeCo2", "space_group": "P4/mmm", "property": "electric field gradients and quadrupole couplings", "method": {"name": "r²SCAN", "program": "dft", "known_error": "In our tests on 74 crystals, none a known magnet or with a U, 83 quadrupole couplings lay typically 10% from the measured ones, but small ones can be far off, and in four salts with nearly degenerate d orbitals Fe's Mössbauer splittings were mostly 1.6 to 3 times too large."}, "notes": ["The gradients are for atoms at rest. Vzz is the tensor's principal value of largest size. A coupling is the size of eQVzz/h, for the isotope's tabulated quadrupole moment Q (Stone, IAEA, INDC(NDS)-0833, 2021).", "The gradients are those of the magnetic state, whose order, uneven filling of the orbitals or slight distortion can give a site a gradient or an asymmetry that the structure's symmetry forbids. Where it makes a site's atoms differ, the largest is given. An NQR line leaves out the hyperfine field of that order, which would split it.", "The remaining notes are on the crystal's structure and ground state.", "r²SCAN puts the magnetic metals Cr, Fe and Co too low in energy beside many of their compounds, so one that has been made can seem unstable, most of all where that element is among its competing phases.", "r²SCAN can give a metal moments that are too large, or that the real one lacks, and can choose the wrong order."], "caution": "Some of these results are doubtful; see the notes after them.", "values": {"sites": {"Cr": {"Vzz_1e21_V_per_m2": -0.47, "asymmetry": 0.0, "isotope": "53Cr", "quadrupole_coupling_size_MHz": 1.69, "highest_NQR_line_MHz": 0.847}, "Fe": {"Vzz_1e21_V_per_m2": -1.81, "asymmetry": 0.0}, "Co": {"Vzz_1e21_V_per_m2": 1.29, "asymmetry": 0.23, "Vzz_axis": "at right angles to c", "isotope": "59Co", "quadrupole_coupling_size_MHz": 13.1, "highest_NQR_line_MHz": 2.79}}}, "structure": {"cell": {"a": 3.569, "c": 3.584}, "sites": [["Cr", "1a", 0, 0, 0], ["Fe", "1c", 0.5, 0.5, 0], ["Co", "2e", 0, 0.5, 0.5]], "relaxed_in": "r²SCAN", "starting_structure": "a calculated one from the Alexandria database"}, "ground_state": {"method": "r²SCAN", "program": "dft", "energy_above_hull_meV_per_atom": 203, "magnetic_order": "ferrimagnetic"}, "notes_on_the_results": {"notes": ["By Löwdin's projections, Co's d orbitals hold 7.85 electrons, and dxy + dx²−y² − (dxz + dyz)/2 − dz² is +0.11, with z along the axis of Vzz. These counts move charge from anions to cations, so they compare only between sites with like neighbours, and to about 0.03 electron. A positive imbalance makes Vzz more positive, but uneven p orbitals, which aren't counted, often outweigh it.", "At Cr and Fe, a coarser mesh of k-points may change the gradient by up to a quarter, or by 0.04 × 10²¹ V/m² where it is small."]}, "run_times": {"this_property": ["r²SCAN single point with electric field gradients, 2 runs (4 atoms, spin-polarised): 42 s (8,192 k-points) and 69 s (21,296 k-points) on 16 vCPUs (AMD EPYC).", "r²SCAN single point (4 atoms, 4,394 k-points, spin-polarised): 1.8 min on 4 vCPUs (AMD EPYC).", "Together these used 37 vCPU-minutes."]}}